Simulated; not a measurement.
{"formula": "Sc3As2Te", "space_group": "P6_3/mmc", "property": "surface energy and work function", "of": {"face": "(1 0 -1 0)", "termination": "0.5 Te (out of ScTe), with Sc (out of ScAs) at 1.14 Å, As (out of ScAs) at 2.28 Å, ScTe0.5 (out of ScTe) at 3.43 Å and ScAs at 4.57 Å beneath it as cut"}, "method": {"name": "r²SCAN on a slab", "program": "dft", "known_error": "In our r²SCAN tests, work functions were 0.2 eV too low on average and up to 0.7 (37 faces of 16 crystals), and five elements' mean surface energies within 21% of measurement; compounds' are untested."}, "notes": ["The surface stress is rough: in our test on one face of a metal, it went from 0.8 to 1.9 N/m with the mesh and the thickness.", "The cut isn't flat, but goes round some atoms.", "The cut breaks 10.4 Sc–As (2.68 to 2.76 Å) and 5.2 Sc–Te (2.99 Å) bonds per nm², for the two new faces together.", "The slab is bare and stoichiometric. A learned potential (PET-OMat) chose its cut and starting positions, from which r²SCAN relaxed it, with its middle held. A reconstruction may have been missed, and no other thickness was tried.", "The values leave out spin–orbit coupling."], "structure": {"cell": {"a": 3.955, "c": 19.525}, "sites": [["Sc", "2a", 0, 0, 0], ["Sc", "4f", "1/3", "2/3", 0.1514], ["As", "4f", "1/3", "2/3", 0.5795], ["Te", "2b", 0, 0, 0.25]], "relaxed_in": "r²SCAN", "starting_structure": "a guess, made by putting other elements into another crystal's structure, and relaxing or resizing it with learned potentials", "slab": {"atoms": 36, "thickness_A": 10.3, "surface_cell": {"a": 3.95, "b": 19.52, "gamma": 90.0}}}, "values": {"surface_energy_J_per_m2": 0.91, "work_function_eV": 3.79, "tensile_surface_stress_averaged_over_directions_N_per_m": 1.3, "outer_atoms_move_out_from_slab_middle_A": {"Te": 0.05}}, "ground_state": {"method": "r²SCAN", "program": "dft", "energy_above_hull_meV_per_atom": 0, "magnetic_order": "none"}, "run_times": {"this_property": ["The learned potential PET-OMat, first guess at the structure, which DFT may not use (12 atoms): 8 s on 4 vCPUs (Intel Xeon).", "The learned potential PET-OMat, screening and relaxations of candidate slabs, 3 runs (at most 112 atoms): from 29 s (1 face) to 3.5 min (15 faces) on 16 vCPUs (AMD EPYC), summing to 5.5 min.", "r²SCAN relaxation in a fixed cell, 4 runs (cell with vacuum): from 45 s (24 atoms, 60 k-points, 4 steps) to 3.6 min (48 atoms, 20 k-points, 6 steps) on 16 vCPUs (AMD EPYC), summing to 8.0 min.", "r²SCAN single point, 7 runs: from 34 s (12 atoms, 798 k-points) to 2.5 min (48 atoms, 42 k-points, cell with vacuum) on 16 vCPUs (AMD EPYC), summing to 8.2 min.", "Together these used 5.8 vCPU-hours.", "These runs were for 4 cuts of its faces together."]}}